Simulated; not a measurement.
{"formula": "FeAs2", "space_group": "Pnnm", "property": "lattice thermal conductivity", "of": {"temperature_K": 600}, "method": {"name": "the phonons' Boltzmann equation with three-phonon, four-phonon and isotope scattering, and wave-like tunnelling between branches, on forces from r²SCAN", "program": "The DFT code, phono3py 4.13 and FourPhonon 1.3, with our own scripts for the force constants", "known_error": "In our test of r²SCAN near 300 K on 44 crystals that are bonded in three dimensions, it lay typically 13% above single crystals' measured values and 50% above polycrystals', and one in ten was off by a factor of 2."}, "notes": ["The conductivity is a mean over directions, for the perfect lattice as it is at 0 K, whether or not that survives to this temperature.", "The force constants were fitted to the forces in 156 randomly displaced supercells, with Born charges found by perturbation theory with r²SCAN.", "The strongest bonds set the cubic forces' share, which says little of a loosely held atom.", "The carriers' medians are weighted by the heat that each mode carries, and that of the free path needn't be the product of the other two. These medians follow whichever modes still carry the heat, so more scattering can raise them.", "Branches are counted from the lowest at each wavevector.", "The phonons' mesh has 2,079 wavevectors, and a listed mode's share of the heat is that of all its equivalent wavevectors together. The modes nearest Γ also stand for the longer waves that the mesh misses, so their shares, and those of the lowest frequencies, depend on the mesh.", "Tunnelling between branches is in the conductivity, and is left out of the shares of the heat and of the medians.", "The grains' walls are taken to scatter every phonon. The values by axis within one grain have the bulk crystal's tunnelling.", "Wavevectors q are in the reciprocal axes of the conventional cell."], "values": {"conductivity_W_per_m_K": 17, "conductivity_by_axis_W_per_m_K": {"a": 17, "b": 16, "c": 19}, "isotopically_pure_conductivity_W_per_m_K": 17, "conductivity_in_100_nm_grains_W_per_m_K": 13, "conductivity_by_axis_within_one_100_nm_grain_W_per_m_K": {"a": 12, "b": 12, "c": 14}, "frequency_below_which_heat_is_carried_in_100_nm_grains_cm-1": {"50%": 151, "90%": 236}, "percent_of_heat_by_the_lowest_three_branches_in_100_nm_grains": 49, "lattice_thermal_diffusivity_mm2_per_s": 6.5, "isochoric_heat_capacity_MJ_per_m3_K": 2.69, "heat_carriers": {"median_free_path_nm": 22, "median_speed_km_per_s": 2.9, "median_lifetime_ps": 7.9, "percent_of_heat_capacity_that_carries_half_the_heat": 5.1}, "frequency_below_which_heat_is_carried_cm-1": {"50%": 126, "90%": 228}, "percent_of_heat_by_frequency_cm-1": {"0 to 50": 13, "50 to 100": 24, "100 to 150": 22, "150 to 200": 19, "200 to 250": 17, "250 to 300": 4, "over 300": 1}, "percent_of_heat_by_branch": {"1": 21, "2": 16, "3": 21, "4": 8, "5": 4, "6": 4, "7 to 18": 26}, "modes_that_carry_the_most_heat": [{"branch": 3, "at": "q = (1/11, 0, 0)", "equivalent_wavevectors": 2, "frequency_cm-1": 38, "speed_km_per_s": 6.5, "lifetime_ps": 68, "percent_of_heat": 1.5}, {"branch": 3, "at": "q = (1/11, 1/9, 1/21)", "equivalent_wavevectors": 8, "frequency_cm-1": 66, "speed_km_per_s": 6.4, "lifetime_ps": 17, "percent_of_heat": 1.1}, {"branch": 3, "at": "q = (0, 1/9, 1/21)", "equivalent_wavevectors": 4, "frequency_cm-1": 50, "speed_km_per_s": 6.1, "lifetime_ps": 32, "percent_of_heat": 1.1}, {"branch": 1, "at": "q = (0, 0, 1/21)", "equivalent_wavevectors": 2, "frequency_cm-1": 19, "speed_km_per_s": 3.3, "lifetime_ps": 190, "percent_of_heat": 1.0}, {"branch": 1, "at": "q = (1/11, 0, 1/21)", "equivalent_wavevectors": 4, "frequency_cm-1": 29, "speed_km_per_s": 3.6, "lifetime_ps": 88, "percent_of_heat": 1.0}, {"branch": 1, "at": "q = (1/11, 1/9, 1/21)", "equivalent_wavevectors": 8, "frequency_cm-1": 37, "speed_km_per_s": 3.6, "lifetime_ps": 46, "percent_of_heat": 0.9}, {"branch": 3, "at": "q = (1/11, 1/9, 0)", "equivalent_wavevectors": 4, "frequency_cm-1": 59, "speed_km_per_s": 6.8, "lifetime_ps": 23, "percent_of_heat": 0.9}, {"branch": 3, "at": "q = (0, 0, 1/21)", "equivalent_wavevectors": 2, "frequency_cm-1": 33, "speed_km_per_s": 5.8, "lifetime_ps": 51, "percent_of_heat": 0.8}], "heat_capacity_weighted_anharmonic_linewidth_percent_of_frequency": 0.69, "cubic_forces_at_classical_thermal_displacements_percent_of_harmonic": 17, "four_phonon_percent_of_heat_carrying_phonons_scattering": 11, "tunnelling_percent_of_conductivity": 1}, "structure": {"cell": {"a": 5.25, "b": 5.966, "c": 2.873}, "sites": [["Fe", "2a", 0, 0, 0], ["As", "4g", 0.1787, 0.363, 0]], "relaxed_in": "r²SCAN", "starting_structure": "a measured one from the Crystallography Open Database"}, "ground_state": {"method": "r²SCAN", "program": "dft", "energy_above_hull_meV_per_atom": 0, "magnetic_order": "none"}, "notes_on_the_results": {"notes": ["The conductivity would be 19% higher without four-phonon scattering, and 7% lower in the relaxation-time approximation.", "Our own correction for the longest sound waves, which phono3py's mesh samples poorly, gives 6% of the conductivity.", "By the fitted force constants, the lowest optical mode at Γ is 134 cm⁻¹, moving the atoms mostly along c, with 98% of its kinetic energy on As; and the lowest mode of the waves that double the cell, at q = (0, 1/2, 0), is 89 cm⁻¹, moving the atoms mostly along c, with 82% of its kinetic energy on As and 18% on Fe.", "A separate calculation of its harmonic spectrum, by frozen waves, found no imaginary mode at its own wavevectors.", "The remaining notes are on the crystal's structure and ground state.", "At its size, the gap in r²SCAN is typically 20 to 40% too narrow, by our tests, and can be under half the real one."]}, "run_times": {"this_property": ["Drawing of randomly displaced supercells: 2 s on 4 vCPUs (AMD EPYC).", "r²SCAN single point, 154 runs: from 15 s (18 atoms, 3×3×3 k-mesh) to 63 s (30 atoms, 18 k-points) on 4 vCPUs (AMD EPYC), summing to 76 min.", "r²SCAN single point, 6 runs (30 atoms): from 14 s (24 k-points) to 18 s (3×3×3 k-mesh) on 16 vCPUs (AMD EPYC), summing to 94 s.", "r²SCAN DFPT permittivity and Born charges with their ground state (6 atoms, 440 k-points, further k-points of its own for the field's response): 27 s on 16 vCPUs (AMD EPYC).", "phono3py and FourPhonon, phonon Boltzmann transport with three-phonon scattering and randomly sampled four-phonon processes, after a fit of force constants to given forces (6 atoms, 2,079 three-phonon q-points): 4.3 min on 16 vCPUs (AMD EPYC).", "Together these used 6.7 vCPU-hours."]}}